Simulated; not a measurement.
{"formula": "C5H10N2O2", "space_group": "P2_1/c", "property": "band gap under pressure", "method": {"name": "r²SCAN+rVV10, from cells of slightly less and more volume with the shape and atoms relaxed, at 0 K", "program": "dft", "known_error": "In our tests of r²SCAN on nine mostly stiff crystals without moments, the gap's dE/d ln V was on average 1.0 eV from the measured one and its dE/dP 7 meV per GPa, though a soft crystal's error per GPa can be many times that."}, "notes": ["Its molecules, chains or layers are only weakly bound to one another, so the modulus, and any slope per GPa, is rough.", "The remaining notes are on the crystal's structure and ground state.", "In a crystal of molecules, the gap in r²SCAN+rVV10 was typically 35 to 45% narrower than by G₀W₀ in our tests."], "caution": "Some of these results are doubtful; see the notes after them.", "values": {"gap_slope_with_pressure_meV_per_GPa": -55.4, "gap_slope_with_log_volume_eV": 0.82, "least_direct_gap_slope_with_log_volume_eV": 0.75, "hydrostatic_bulk_modulus_GPa": 14.7}, "structure": {"cell": {"a": 6.384, "b": 9.417, "c": 11.885, "beta": 114.98}, "sites": [["C", "4e", -0.0005, 0.032, 0.1934], ["C", "4e", 0.2402, 0.5014, 0.7918], ["C", "4e", 0.3333, 0.5506, 0.1277], ["C", "4e", 0.426, 0.0846, 0.2727], ["C", "4e", 0.4299, 0.0474, 0.1488], ["H", "4e", 0.0158, 0.509, 0.4], ["H", "4e", 0.044, 0.644, 0.3042], ["H", "4e", 0.0319, 0.6396, 0.0101], ["H", "4e", 0.1296, 0.0319, 0.7923], ["H", "4e", 0.2562, 0.7614, 0.0953], ["H", "4e", 0.2505, 0.0219, 0.3842], ["H", "4e", 0.2781, 0.6143, 0.7899], ["H", "4e", 0.4086, 0.257, 0.0986], ["H", "4e", 0.3938, 0.1985, 0.2746], ["H", "4e", 0.4562, 0.1328, -0.0006], ["O", "4e", 0.2707, 0.0745, 0.5995], ["O", "4e", 0.4384, 0.5789, 0.6201], ["N", "4e", 0.1952, 0.6603, 0.0754], ["N", "4e", 0.4313, 0.155, 0.0771]], "relaxed_in": "r²SCAN+rVV10", "starting_structure": "a measured one from the Crystallography Open Database"}, "ground_state": {"method": "r²SCAN+rVV10", "program": "dft", "energy_above_hull_meV_per_atom": 77, "band_gap_eV": 4.57, "magnetic_order": "none"}, "notes_on_the_results": {"notes": ["With 2% less and more volume (steps of 0.02 in ln V), and the shape and atoms relaxed, the pressure changes by +0.31 and −0.28 GPa, which is a bulk modulus of 14.7 GPa. Each 1% of volume changes a by 0.36%, b by 0.22% and c by 0.46%, and the angles too.", "The r²SCAN+rVV10 gap changes by −17 meV when squeezed and by +15 meV when stretched, so dE/d ln V is 0.82 eV and dE/dP is −55.4 meV per GPa.", "The least direct gap changes by −16 meV when squeezed and by +14 meV when stretched, so its dE/d ln V is 0.75 eV and its dE/dP is −51.1 meV per GPa.", "A slope of under 1 eV in the volume is within the method's error, so even its sign is unsure.", "The remaining notes are on the crystal's structure and ground state.", "Its volume ends 5% smaller than in the measured structure from which it began. The calculation leaves out thermal and zero-point expansion."]}, "run_times": {"this_property": ["r²SCAN+rVV10 relaxation in a fixed cell, 9 runs (76 atoms, 60 k-points): from 22 s (5 steps) to 3.0 min (8 steps) on 16 vCPUs, summing to 12 min.", "r²SCAN+rVV10 single point with band energies, 3 runs (76 atoms, 16 k-points): from 13 s (bands at 56 k-points) to 44 s (bands at 57 k-points) on 16 vCPUs, summing to 80 s.", "Together these used 3.5 vCPU-hours."]}}